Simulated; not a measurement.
{"formula": "SrY2GeN4", "space_group": "Cmcm", "property": "orbital make-up of the electronic states", "method": {"name": "r²SCAN, with Löwdin's projections of the states", "program": "our DFT code", "known_error": "In our tests on 61 crystals, our DFT code and VASP agreed within 0.05 eV on a centre and 1 point on a share nine times in ten, but another choice of orbitals often changes a share by 10 to 60% of itself, and typically moves a centre by 0.1 eV, or by 0.3 for an early metal's d and 0.7 for a metal's p."}, "notes": ["Our DFT code projects the states on free atoms' orbitals, made orthogonal by Löwdin's method, and our own script averages over energy, so counts and shares are approximate.", "A shell's centre is the mean energy of the middle 80% of its filled states, over all its element's atoms, and its marks are the means around their 10% and 90% points. Its count includes its share of the bonds, so a formally empty shell has one too.", "What a shell has below the lowest energy that is counted, as in the 2s bands of N, O and F, is left out, so its count can be short.", "Energies are from the valence-band top, and states are counted down to −12 eV, or −17 for Ge 4s. A shell may have gaps between its marks, so its centre is a mean and needn't be a level. Weight in a distant band can pull a mark far out, and the centre too.", "The shares of the highest filled and the lowest empty state are means over any states that are degenerate with them. Those within 0.3 eV can differ, since a flatter band nearby can outweigh that state.", "The rest of the states lies in shells that aren't named, such as most elements' outer s, or in no orbital, as between the atoms. Most metals' empty p shells aren't projected on, so their neighbours' counts and shares take in part of that weight.", "The empty d shell of Sr is projected on for the shares, and not for the counts.", "The d shells of Sr and Y are wide enough to take in part of the neighbours' states, so their weight in the filled states can be too high.", "The remaining notes are on the crystal's structure and ground state.", "The gap in r²SCAN is typically 20 to 30% too narrow, by our tests."], "values": {"filled_shells": {"Y 4d": {"electrons_per_atom": 1.6, "centre_eV": -2.19, "lower_mark_eV": -7.6, "upper_mark_eV": -0.6}, "Ge 4s": {"electrons_per_atom": 0.9, "centre_eV": -10.14, "lower_mark_eV": -15.4, "upper_mark_eV": -6.0}, "Ge 4p": {"electrons_per_atom": 1.3, "centre_eV": -3.96, "lower_mark_eV": -5.7, "upper_mark_eV": -2.8}, "N 2p": {"electrons_per_atom": 4.3, "centre_eV": -1.88, "lower_mark_eV": -4.5, "upper_mark_eV": -0.5}}, "shares_within_0.3_eV_of_the_valence_band_top_percent": {"N 2p": 88, "Y 4d": 6, "Sr 4d": 2, "the rest": 3}, "shares_within_0.3_eV_of_the_conduction_band_bottom_percent": {"Sr 4d": 31, "Y 4d": 23, "Ge 4p": 16, "N 2p": 12, "Ge 4s": 10, "the rest": 8}, "shares_of_the_highest_filled_state_percent": {"N 2p": 93, "Sr 4d": 2, "Y 4d": 1, "the rest": 3}, "shares_of_the_lowest_empty_state_percent": {"Sr 4d": 34, "Y 4d": 25, "Ge 4p": 15, "Ge 4s": 10, "N 2p": 9, "the rest": 7}}, "structure": {"cell": {"a": 3.396, "b": 11.894, "c": 11.767}, "sites": [["Sr", "4c", 0, 0.095, 0.25], ["Y", "8f", 0, 0.3698, 0.0391], ["Ge", "4c", 0, 0.8237, 0.25], ["N", "4a", 0, 0, 0], ["N", "4c", 0, 0.4149, 0.25], ["N", "8f", 0, 0.2606, 0.621]], "relaxed_in": "r²SCAN", "starting_structure": "a calculated one from the Alexandria database"}, "ground_state": {"method": "r²SCAN", "program": "our DFT code", "energy_above_hull_meV_per_atom": 68, "magnetic_order": "none"}, "run_times": {"this_property": ["Our DFT code, r²SCAN single point with density of states, 2 runs (16 atoms, 192 k-points, 1,445-point k-mesh for the density of states): 35 s each on 16 vCPUs (AMD EPYC).", "Of these, the runs added for the analysis of the shells (methods run: r²SCAN) used 9.3 vCPU-minutes.", "Of these, the runs added for the analysis of the band edges (methods run: r²SCAN) used 9.3 vCPU-minutes.", "A calculation may also rest on runs that weren't added for it."]}}